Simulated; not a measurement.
{"series": "The ions of Mo(NtBu)ₙBr2, in the gas", "what_changes": "the number of NtBu ligands, n", "about": "These values are gathered from the members' own records, and the series may have further members that aren't given here. A pair of members is compared in the methods that have both. The methods disagree on it if two put it in opposite orders, each by more than any stated margin, and it's otherwise too close to tell if one is within that margin. Signs are counted likewise. A percentage is null where the mean size is within the margin. Agreement between methods doesn't show that they're right.", "quantities": [{"quantity": "the vertical ionisation energy, in eV", "methods_and_checks": ["Single points in PySCF, in a triple-zeta basis with diffuse functions (quadruple zeta for CCSD(T)), on ωB97X-D3(BJ) structures, with a shared spin–orbit shift and, unless the value is vertical, zero-point energy. A member may never have been made. The check that follows covers only the members that are marked as within it. On 24 measured vertical ionisation energies of transition metals' compounds (d⁰ and d¹⁰ halides and oxides, metallocenes and two carbonyls), ωB97M-V is off by a mean of 0.22 eV (2.3%), which passes the limit of 5% that was set beforehand, as do its trends."], "members": [{"member": "MoBr2", "ωB97M-V": 8.71, "PBE0-D3(BJ)": 8.57, "r²SCAN-D4": 8.4, "B2GP-PLYP-D3(BJ)": 8.45, "CCSD(T)": 8.53}, {"member": "Mo(NtBu)Br2", "note": "In the reference determinant of B2GP-PLYP-D3(BJ), Mo(NtBu)Br2⁺ at the neutral's structure is a mixture of spins (⟨S²⟩ is 0.97, against 0.75 for a pure doublet), which makes B2GP-PLYP-D3(BJ) less sure.", "ωB97M-V": 8.18, "PBE0-D3(BJ)": 7.97, "r²SCAN-D4": 7.71, "B2GP-PLYP-D3(BJ)": 7.88}, {"member": "Mo(NtBu)2Br2", "note": "In the reference determinant of B2GP-PLYP-D3(BJ), Mo(NtBu)2Br2⁺ at the neutral's structure is a mixture of spins (⟨S²⟩ is 1.05, against 0.75 for a pure doublet), which makes B2GP-PLYP-D3(BJ) less sure.", "ωB97M-V": 8.84, "PBE0-D3(BJ)": 8.52, "r²SCAN-D4": 8.32, "B2GP-PLYP-D3(BJ)": 9.28}], "agreement": {"margin": 0.05, "all methods": {"on_each_member's_sign": {"agree": 3, "disagree": 0}, "on_each_pair's_order": {"agree": 2, "disagree": 1}}, "PBE0-D3(BJ) against ωB97M-V": {"on_each_member's_sign": {"agree": 3, "disagree": 0}, "on_each_pair's_order": {"agree": 2, "disagree": 0, "too_close_to_tell": 1}, "mean_difference": -0.223, "mean_absolute_difference_as_percent_of_the_mean_size": 2.6, "mean_absolute_difference_in_changes_between_members_as_percent_of_their_mean_size": 27.3}, "r²SCAN-D4 against ωB97M-V": {"on_each_member's_sign": {"agree": 3, "disagree": 0}, "on_each_pair's_order": {"agree": 2, "disagree": 1}, "mean_difference": -0.433, "mean_absolute_difference_as_percent_of_the_mean_size": 5.1, "mean_absolute_difference_in_changes_between_members_as_percent_of_their_mean_size": 31.8}, "B2GP-PLYP-D3(BJ) against ωB97M-V": {"on_each_member's_sign": {"agree": 3, "disagree": 0}, "on_each_pair's_order": {"agree": 3, "disagree": 0}, "mean_difference": -0.04, "mean_absolute_difference_as_percent_of_the_mean_size": 3.9, "mean_absolute_difference_in_changes_between_members_as_percent_of_their_mean_size": 112.1}}}, {"quantity": "the adiabatic ionisation energy, in eV", "methods_and_checks": ["Single points in PySCF, in a triple-zeta basis with diffuse functions (quadruple zeta for CCSD(T)), on ωB97X-D3(BJ) structures, with a shared spin–orbit shift and, unless the value is vertical, zero-point energy. A member may never have been made. Each ion has the lowest form that any start reached. Other isomers weren't searched for, and may lie lower. The check that follows covers only the members that are marked as within it. On 23 measured adiabatic ionisation energies of transition metals' compounds (small oxides, carbonyls, Cp compounds and three monofluorides), ωB97M-V is off by a mean of 0.22 eV (2.9%), which passes the limit of 5% that was set beforehand, as do its trends."], "members": [{"member": "MoBr2", "ωB97M-V": 8.54, "PBE0-D3(BJ)": 8.42, "r²SCAN-D4": 8.3, "B2GP-PLYP-D3(BJ)": 8.31, "CCSD(T)": 8.42}, {"member": "Mo(NtBu)Br2", "ωB97M-V": 7.9, "PBE0-D3(BJ)": 7.72, "r²SCAN-D4": 7.52, "B2GP-PLYP-D3(BJ)": 7.54}, {"member": "Mo(NtBu)2Br2", "note": "In the reference determinant of B2GP-PLYP-D3(BJ), Mo(NtBu)2Br2⁺ is a mixture of spins (⟨S²⟩ is 1.09, against 0.75 for a pure doublet), which makes B2GP-PLYP-D3(BJ) less sure.", "ωB97M-V": 8.19, "PBE0-D3(BJ)": 7.9, "r²SCAN-D4": 7.76, "B2GP-PLYP-D3(BJ)": 8.64}], "agreement": {"margin": 0.05, "all methods": {"on_each_member's_sign": {"agree": 3, "disagree": 0}, "on_each_pair's_order": {"agree": 2, "disagree": 1}}, "PBE0-D3(BJ) against ωB97M-V": {"on_each_member's_sign": {"agree": 3, "disagree": 0}, "on_each_pair's_order": {"agree": 3, "disagree": 0}, "mean_difference": -0.197, "mean_absolute_difference_as_percent_of_the_mean_size": 2.4, "mean_absolute_difference_in_changes_between_members_as_percent_of_their_mean_size": 26.6}, "r²SCAN-D4 against ωB97M-V": {"on_each_member's_sign": {"agree": 3, "disagree": 0}, "on_each_pair's_order": {"agree": 3, "disagree": 0}, "mean_difference": -0.35, "mean_absolute_difference_as_percent_of_the_mean_size": 4.3, "mean_absolute_difference_in_changes_between_members_as_percent_of_their_mean_size": 29.7}, "B2GP-PLYP-D3(BJ) against ωB97M-V": {"on_each_member's_sign": {"agree": 3, "disagree": 0}, "on_each_pair's_order": {"agree": 2, "disagree": 1}, "mean_difference": -0.0467, "mean_absolute_difference_as_percent_of_the_mean_size": 4.2, "mean_absolute_difference_in_changes_between_members_as_percent_of_their_mean_size": 126.6}}}, {"quantity": "the adiabatic electron affinity, in eV", "methods_and_checks": ["Single points in PySCF, in a triple-zeta basis with diffuse functions (quadruple zeta for CCSD(T)), on ωB97X-D3(BJ) structures, with a shared spin–orbit shift and, unless the value is vertical, zero-point energy. A member may never have been made. Each ion has the lowest form that any start reached. Other isomers weren't searched for, and may lie lower. The check that follows covers only the members that are marked as within it. On 36 measured adiabatic electron affinities of transition metals' compounds (mostly oxides and carbonyls, with only two halides), ωB97M-V is off by a mean of 0.20 eV (9.8%), which passes the limit of 12% that was set beforehand, as do its trends."], "members": [{"member": "MoBr2", "ωB97M-V": 2.59, "PBE0-D3(BJ)": 2.59, "r²SCAN-D4": 2.54, "B2GP-PLYP-D3(BJ)": 2.56, "CCSD(T)": 2.68}, {"member": "Mo(NtBu)Br2", "note": "The methods disagree on the spin of Mo(NtBu)Br2⁻: the doublet is lower in B2GP-PLYP-D3(BJ), by up to 0.13 eV. The relaxed Mo(NtBu)Br2⁻ is taken as the quartet in every method.", "ωB97M-V": 1.7, "PBE0-D3(BJ)": 1.58, "r²SCAN-D4": 1.54, "B2GP-PLYP-D3(BJ)": 1.49}, {"member": "Mo(NtBu)2Br2", "ωB97M-V": 1.94, "PBE0-D3(BJ)": 1.72, "r²SCAN-D4": 1.64, "B2GP-PLYP-D3(BJ)": 1.4}], "agreement": {"margin": 0.05, "all methods": {"on_each_member's_sign": {"agree": 3, "disagree": 0}, "on_each_pair's_order": {"agree": 2, "disagree": 1}}, "PBE0-D3(BJ) against ωB97M-V": {"on_each_member's_sign": {"agree": 3, "disagree": 0}, "on_each_pair's_order": {"agree": 3, "disagree": 0}, "mean_difference": -0.113, "mean_absolute_difference_as_percent_of_the_mean_size": 5.5, "mean_absolute_difference_in_changes_between_members_as_percent_of_their_mean_size": 24.7}, "r²SCAN-D4 against ωB97M-V": {"on_each_member's_sign": {"agree": 3, "disagree": 0}, "on_each_pair's_order": {"agree": 3, "disagree": 0}, "mean_difference": -0.17, "mean_absolute_difference_as_percent_of_the_mean_size": 8.2, "mean_absolute_difference_in_changes_between_members_as_percent_of_their_mean_size": 28.1}, "B2GP-PLYP-D3(BJ) against ωB97M-V": {"on_each_member's_sign": {"agree": 3, "disagree": 0}, "on_each_pair's_order": {"agree": 2, "disagree": 1}, "mean_difference": -0.26, "mean_absolute_difference_as_percent_of_the_mean_size": 12.5, "mean_absolute_difference_in_changes_between_members_as_percent_of_their_mean_size": 57.3}}}, {"quantity": "the peak of the total cross section for ionisation by electrons, in Å²", "methods_and_checks": ["The binary-encounter-Bethe (BEB) model, on PySCF's Hartree–Fock orbitals with its threshold moved to DFT's ionisation energy, or on G₀W₀'s levels from ωB97X-D3(BJ). Both have core potentials beyond Ne. On 1 measured peak cross section of a transition metal's compound, BEB on Hartree–Fock's levels is off by 0.30 Å² (2.0%), but that is too few to judge."], "members": [{"member": "MoBr2", "BEB on Hartree–Fock's levels": 12.8, "BEB on G₀W₀'s levels": 14.6}, {"member": "Mo(NtBu)Br2", "BEB on Hartree–Fock's levels": 23.6, "BEB on G₀W₀'s levels": 27.3}, {"member": "Mo(NtBu)2Br2", "BEB on Hartree–Fock's levels": 35.3, "BEB on G₀W₀'s levels": 40.9}], "agreement": {"BEB on G₀W₀'s levels against BEB on Hartree–Fock's levels": {"on_each_member's_sign": {"agree": 3, "disagree": 0}, "on_each_pair's_order": {"agree": 3, "disagree": 0}, "mean_difference": 3.7, "mean_absolute_difference_as_percent_of_the_mean_size": 15.5, "mean_absolute_difference_in_changes_between_members_as_percent_of_their_mean_size": 16.9}}}, {"quantity": "the mean static electronic polarisability, in Å³", "methods_and_checks": ["ωB97M-V without its VV10 term, in PySCF, with all electrons in x2c-TZVPPall and diffuse functions. The polarisability is the electronic part alone, from the dipole in small static fields. The check that follows covers only the members that are marked as within it. On 16 measured polarisabilities (of hydrides, halides, three metallocenes and OsO4), ωB97M-V is off by a mean of 0.31 Å³ (3.6%), which passes the limit of 6% that was set beforehand, as do its trends."], "members": [{"member": "MoBr2", "ωB97M-V": 13.2}, {"member": "Mo(NtBu)Br2", "ωB97M-V": 22.0}, {"member": "Mo(NtBu)2Br2", "ωB97M-V": 30.8}]}]}